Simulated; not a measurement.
{"formula": "MgGeF6", "space_group": "R-3", "property": "relaxed structure and formation energy", "method": {"name": "r²SCAN", "program": "dft", "known_error": "On oxides and halides in our tests, it missed measured formation enthalpies by 0.07 eV per atom and volumes by 1% on average. Its competing phases and elements may have used any of our builds. Put on one zero, their energies agreed within 0.13 meV per atom in nine of ten, but about one magnetic run in fifty ended in another state."}, "notes": ["A learned potential took the relaxation's first steps, and DFT finished it. No distortion of lower symmetry was looked for, except any that an order of spins or orbitals brings, so the crystal may be unstable against one.", "The hull is built from a list of measured and predicted phases of these elements, in the same method. Most of those were relaxed by a learned potential and then loosely by DFT, which in a few left the potential's cell as it was.", "The formation energy is relative to hcp Mg, diamond Ge and F₂ molecules.", "The gap of a halide in r²SCAN is typically 25 to 35% too narrow, by our tests."], "values": {"formation_energy_eV_per_atom": -3.14, "energy_above_hull_meV_per_atom": 0, "cohesive_energy_eV_per_atom": 4.5, "band_gap_eV": 7.2, "gap_is_direct": true, "least_direct_gap_eV": 7.2, "density_g_per_cm3": 3.68, "volume_Å3_per_atom": 11.88, "magnetic_order": "none", "dimensions_of_bonding": 3, "is_polar": false, "nearest_neighbours_Å": {"Ge–F": 1.8, "Mg–F": 1.98}, "neighbours": {"Mg": "6 F at 1.98 Å [MgF₆ octahedron]", "Ge": "6 F at 1.80 Å [GeF₆ octahedron]", "F": "1 Ge at 1.80 Å and 1 Mg at 1.98 Å"}, "shortest_distances_of_other_pairs_Å": {"Mg–Ge": 3.63}, "lowest_mixture_of_other_formulas": [{"formula": "GeF4", "space_group": "Cmce", "share_of_atoms": 0.625, "formation_energy_eV_per_atom": -2.532, "structure_is_from": "our own calculations"}, {"formula": "MgF2", "space_group": "P4_2/mnm", "share_of_atoms": 0.375, "formation_energy_eV_per_atom": -3.835, "structure_is_from": "the Materials Project"}], "energy_above_that_mixture_meV_per_atom": -120}, "structure": {"cell": {"a": 5.01, "c": 13.119}, "sites": [["Mg", "3a", 0, 0, 0], ["Ge", "3b", 0, 0, 0.5], ["F", "18f", 0.0183, 0.4027, 0.2458]], "relaxed_in": "r²SCAN", "before_relaxation": {"source": "a calculated one, made by putting other elements into a structure from the Materials Project or the Crystallography Open Database and relaxing it with the learned potential PET-OMat", "space_group": "R-3", "cell": {"a": 5.191, "c": 13.277}, "sites": [["Mg", "3a", 0, 0, 0], ["Ge", "3b", 0, 0, 0.5], ["F", "18f", 0.0177, 0.4197, 0.246]]}}, "notes_on_the_results": {"notes": ["Through its 6 F, Mg shares corners with 6 Ge. Through its 6 F, Ge shares corners with 6 Mg.", "The GeF₄ in the mixture lies 4 meV per atom below a measured form, which is in space group I-43m (COD 1530188).", "Learned potentials relaxed some other structures of this formula and put them higher, and DFT didn't calculate them. The nearest is in space group P1, and is estimated to lie about 160 meV per atom higher.", "The relaxed crystal is itself among the listed phases, one built by analogy with a form of MgSnF₆.", "No moments survive from a start with parallel spins.", "The band gap is direct, at Γ."]}, "run_times": {"relaxation_and_ground_state": ["The learned potential PET-MAD, first guess at the structure, which DFT may not use (8 atoms): 10 s on 4 vCPUs (AMD EPYC).", "r²SCAN single point, 2 runs (8 atoms): 7 s (98 k-points, spin-polarised) and 9 s (432 k-points) on 4 vCPUs (AMD EPYC).", "r²SCAN relaxation (8 atoms, 98 k-points, 6 steps): 8 s on 4 vCPUs (AMD EPYC).", "r²SCAN single point with band energies, 2 runs (8 atoms, 98 k-points): 5 s (bands at 3 k-points) and 8 s (bands at 91 k-points) on 4 vCPUs (AMD EPYC).", "Together these used 3.1 vCPU-minutes."]}}